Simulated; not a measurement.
{"formula": "Ba5Ta4O15", "space_group": "P-3m1", "property": "the gap and the moments in HISS, a hybrid with two range separations", "method": {"name": "a middle-range hybrid, starting from the crystal as relaxed in r²SCAN", "program": "dft", "run_in": "HISS", "in_general": "HISS has exact exchange only at middle range (Lucero et al., 2012). Spin–orbit coupling and zero-point motion are left out. Allowing for those, in our tests it usually beat HSE06 in main-group semiconductors above 1.5 eV (tetrahedral ones mostly within 0.3), copper and silver halides, and wide-gap ionic crystals, though there it stays too narrow. Narrower gaps were too wide, and transition-metal oxides' by up to 3 eV. The DFT code gives the levels and the moments, and our own scripts find the band edges among them.", "caveats": ["The authors of HISS fitted its three parameters partly to the band gaps of a small set of solids, and this crystal may have been among them."]}, "notes": ["The DFT code calculated the crystal as relaxed in r²SCAN, with no atom moved, in HISS, which has exact exchange only at middle range, on PBE: at most 36%, where two electrons are 0.8 Å apart, and none where they meet or are far apart."], "structure": {"cell": {"a": 5.8, "c": 11.85}, "sites": [["Ba", "1a", 0, 0, 0], ["Ba", "2d", "1/3", "2/3", 0.2114], ["Ba", "2d", "1/3", "2/3", 0.5681], ["Ta", "2c", 0, 0, 0.3137], ["Ta", "2d", "1/3", "2/3", 0.8962], ["O", "3e", 0.5, 0, 0], ["O", "6i", 0.1633, 0.8367, 0.3859], ["O", "6i", 0.1689, 0.8311, 0.8093]], "relaxed_in": "r²SCAN", "starting_structure": "a measured one from the Crystallography Open Database"}, "values": {"band_gap_by_HISS_in_eV": 5.2, "excess_of_the_least_direct_gap_over_the_band_gap_by_HISS_in_eV": 0.02}, "notes_on_the_results": {"notes": ["Band gap (HISS): 5.20 eV, indirect, from A to Γ. At their nearest, the two edges' k-points lie 0.27 Å⁻¹ apart. The least direct gap is 5.22 eV, at A. r²SCAN's own gap is 3.62 eV, and its least direct gap is 3.65 eV."]}, "run_times": {"this_calculation": ["HISS single point with band energies (24 atoms, 36 k-points, bands at 3 k-points): 2.4 min on 16 vCPUs (AMD EPYC)."]}}